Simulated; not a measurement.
{"title": "Selective deposition: binding and first reactions of Ru(dmbd)(CO)₃ [tricarbonyl(2,3-dimethylbutadiene)ruthenium] on bare Co(0001)", "notation": "A star marks what is bound to the surface. dmbd is 2,3-dimethylbutadiene and CO is carbonyl.", "series": [{"series": "Selective deposition: Ru(dmbd)(CO)₃ [tricarbonyl(2,3-dimethylbutadiene)ruthenium] on each surface", "what_changes": "the surface"}, {"series": "Selective deposition: each precursor on bare Co(0001)", "what_changes": "the precursor"}], "method": {"slab": "The slab was cut from the bulk crystal, with 4 atomic layers. The lowest 2 are held at the bulk's places. For this record DFT relaxed all but the 32 held atoms of the slab's 64 (Co₆₄), in a periodic cell of 9.85 by 9.85 Å at 120° (0.84 nm²) that is 27.5 Å high.", "dft": "Plane-wave PAW DFT in our DFT code, with a cutoff of 540 eV (around which the plane waves fade out), a 3×3 mesh of k-points shifted from Γ by 0.5 and 0.5 of a step, Gaussian smearing of 0.2 eV and a dipole correction. Each gas is one molecule in a box, at the same cutoff. Structures were converged on r²SCAN+rVV10's own forces, to 0.03 eV/Å unless a doubt says otherwise, by our optimiser, in which a learned potential only chooses the next point. Each energy is then a single point with a search for lower electronic states, magnetic ones included. That search keeps the slab's magnetic order.", "search_for_poses": "Poses of the whole molecule were proposed by the learned potential PET-MAD-S 1.6.0, the learned potential PET-OMat-S 1.0.0 and another learned potential, from 320 starts and by brief heating. DFT relaxed 7 of the lowest. The bound state is the lowest that stayed whole, of those and of the reactions' own starts, and a lower one may exist.", "search_for_reactions": "The sorts of reaction were chosen by rule, from the molecule's groups and the face's sites. Each was searched with the potential PET-MAD (PET-MAD-S 1.6, learned from r²SCAN without spin), with D3(BJ) added, from many docked starts at a few sites of each kind and from the lowest poses, by climbing from half-made bonds and by driving them. DFT followed the likeliest paths of the likeliest sorts, going by their tops and by how firmly their products are held. A product is its own path's, where one was joined, and a lower one may lie at another site. A saddle has a negative curvature in DFT, and was followed down on both sides. No barrier was searched for between the gas, the bound state and a path's own start. A lower path, or another reaction altogether, may exist.", "warnings": "The optimiser's points go through the program's interface for dynamics, which can warn of a trajectory's energy whenever the search jumps to an unrelated structure. A real change of electronic state at a given structure shows against its single point, and is then listed as a doubt.", "states": "All of these are r²SCAN+rVV10's, unless a key names another method. An atom's number is its place in the cell, and a bonded neighbour is any atom within about 1.3 times the sum of the covalent radii, which at a saddle can be a mere contact. Energies count from the surface before the step, with any arriving gas far away. An imaginary wavenumber is from DFT's curvature along a direction that the optimiser's model gave, so its size is a lower limit. Atoms' moments are Hirshfeld's. Where a molecule has no bound empty level, its LUMO is a state of its box. A d band's centre is taken from 10 eV below the Fermi level to 5 eV above. The dipole is the whole cell's, and is positive where its positive end is on top. Positions are those of the molecule and the atoms that hold it, with the vacuum along +z."}, "known_errors": ["This method's transition states missed our check against measurements: r²SCAN+rVV10 put 18 of 19, mostly of small molecules on silicon and metals, lower against the gas than experiments do, and was off by 0.38 eV on average (76% of their mean size, or 3.7 decades in a rate at 250 °C), and rev-vdW-DF2 by 0.30 eV (59%). A second check judged r²SCAN+rVV10's mean errors by pass marks that we fixed beforehand. Its measurements are mostly of small molecules, and its desorptions mostly of weakly bound ones, near 200 K. The 55 free-energy barriers to desorption from metals were 22% off, mostly too high, which passes, but is no better than guessing one value for all (rev-vdW-DF2 was 30% off, mostly too low, and misses). Without Au and Ag r²SCAN+rVV10's error is 32%, which would miss. The 31 on bare oxides and graphite were 18% off, which passes (rev-vdW-DF2 was 29% off, and misses). The 20 prefactors of desorption were 1.5 decades off, mostly too high, which only just passes, but is no better than guessing one value for all. The 16 free-energy barriers to a first reaction on metals were 26% off, mostly too low, which misses (rev-vdW-DF2 was 26% off, mostly too low, and misses). The 14 free-energy barriers to a layer's decomposition on metals were 51% off, mostly too high, which misses, and is no better than guessing one value for all (rev-vdW-DF2 was 50% off, and misses). The worst was four times too high, in a perfect layer that left its fragments no free site, and 3 more layers gave no value. The 10 chances that a precursor reacts at a collision were 4.2 decades off, too high in 8, which misses, and is no better than guessing one value for all (rev-vdW-DF2 was 4.0 decades off, too high in 8, and misses). About half of those references are our estimates from the dose that saturates a face, whereas the calculation is for its best site. The 12 chances that H₂ or CH₄ reacts at a collision with a metal were 1.6 decades off, too high in 12, which passes (rev-vdW-DF2 was 1.0 decades off, too high in 10, and passes). The 43 full layers' densities were 27% off, which misses. On metals the outcome was right for 42 of 43 molecules that react on heating, and 18 of 27 that leave whole, which misses. Another 5 of its slowest cases hadn't ended. No rate was checked for a precursor of Mo, Ru or Hf, on a native oxide, or for any precursor on a layer.", "In r²SCAN+rVV10, 39 bound states moved by 0.02 eV on average (1% of the binding), and by 0.2 eV at most. The tops of 34 fastest reactions moved by 0.11 eV (11% of the barrier): four were lower by 0.1 to 0.5 eV, and three were higher, the worst by 0.8 and 1.2 eV. Once a slower reaction's top fell by 0.5 eV, which made it the fastest. Both searches share their potentials and their rules for sites, so they can miss the same path.", "Four cases with cobalt's spin, three of them on its oxide, were repeated in VASP as r²SCAN+rVV10 single points. Of their 14 energies, 12 agree within 0.03 eV (by 1% of their mean size, on average). The other two are 0.4 and 1.1 eV higher in VASP (32% and 24%), which kept another spin in the first, and probably another electronic state in the second. Two repeats on the metal didn't finish.", "Outside the rates, energies are electronic ones, extrapolated to no smearing, with no zero-point, thermal or entropy terms and no spin–orbit coupling. They hold for this slab and coverage, and the slab's size wasn't varied for this case.", "The face is one ideal slab, without steps, defects or impurities other than any that its description names, and it carries one such molecule in each cell.", "These are calculated steps on ideal slabs, and no forecast of whether or where a film grows, even where the methods agree. A rule that we built on such steps called 22 of 50 published cases of selective deposition rightly (44%), where always saying “no selectivity” gets 25."], "binding": {"value": {"quantity": "adsorption energy, which is negative where it binds. With its sign turned it's the barrier to desorption, if none lies in the way of adsorption", "eV": {"r²SCAN+rVV10": -2.81, "optB88-vdW": -2.42, "rev-vdW-DF2": -2.55, "RPBE": 0.07}}, "relaxed_poses_above_the_lowest_in_r²SCAN+rVV10_eV": "0.00, 0.00, 0.03, 0.05, 0.05, 1.82, 1.83. These are the relaxations' own energies, before any search for a lower magnetic state.", "held_by": "7 bonds between its C and the face's Co, 3 bonds between its Ru and the face's Co and 3 bonds between its O and the face's Co", "shortest_distances_Å": {"its C to the face's Co": 1.86, "its Ru to the face's Co": 2.54, "its O to the face's Co": 2.15}, "its_most_stretched_bond": "Ru–C, by 13%", "states": {"the surface alone": {"bonded_neighbours_Å": {"Co49": "9 Co at 2.39 to 2.46", "Co53": "9 Co at 2.39 to 2.46"}, "bader_charges_e": {"Co49": -0.02, "Co53": -0.02}, "moments_muB": {"cell": 114.57, "Co49": 1.8, "Co53": 1.8}, "work_function_eV": 5.11, "d_band_centres_from_the_fermi_level_eV": {"Co49": -1.72, "Co53": -1.72}, "cell's_moment_by_method_muB": {"r²SCAN+rVV10": 114.6, "rev-vdW-DF2": 106.6, "optB88-vdW": 106.2, "RPBE": 107.5}, "dipole_e_Å": 0.02}, "the free molecule": {"bonded_neighbours_Å": {"Ru65": "C84 1.91, C82 1.91, C86 1.91, C71 2.20, C66 2.20, C69 2.21, C67 2.21", "C84": "O85 1.15, Ru65 1.91", "C86": "O87 1.14, Ru65 1.91"}, "bader_charges_e": {"Ru65": 0.87, "C84": 0.99, "C86": 1.01}, "homo_lumo_gap_eV": {"r²SCAN+rVV10": 4.22}}, "the bound molecule": {"bonded_neighbours_Å": {"Co49": "C86 1.92, 9 Co at 2.38 to 2.62, Ru65 2.58", "Co53": "C84 1.86, 9 Co at 2.42 to 2.55, Ru65 2.89", "Ru65": "C82 2.03, C86 2.03, C66 2.16, C84 2.17, C67 2.20, C71 2.22, C69 2.24, Co52 2.54, Co49 2.58, Co53 2.89", "C84": "O85 1.22, Co53 1.86, Co56 2.13, Co52 2.35, Ru65 2.17", "C86": "O87 1.22, Co49 1.92, Co61 2.12, Ru65 2.03"}, "bader_charges_e": {"Co49": 0.05, "Co53": 0.09, "Ru65": 0.66, "C84": 0.48, "C86": 0.48, "sum over the atoms from the gas": -1.45}, "moments_muB": {"cell": 114.07, "Co49": 1.49, "Co53": 1.41, "Ru65": 0.07, "C84": -0.09, "C86": -0.06}, "work_function_eV": 3.93, "dipole_e_Å": 0.57}}, "vibrations": {"method": "r²SCAN+rVV10, harmonic, with imaginary wavenumbers written as negative", "moving_atoms": "C9H10O3Ru", "zero_point_energy_less_the_reactants_eV": -0.06, "wavenumbers_per_cm": [3197, 3196, 3147, 3128, 3111, 3106, 3091, 3083, 3018, 3016, 1610, 1564, 1546, 1514, 1504, 1496, 1491, 1474, 1464, 1426, 1401, 1399, 1359, 1293, 1205, 1047, 1040, 1018, 1006, 999, 984, 931, 918, 850, 797, 728, 610, 545, 511, 485, 463, 451, 441, 437, 414, 387, 381, 361, 352, 330, 323, 309, 283, 268, 257, 242, 219, 210, 193, 167, 150, 139, 126, 119, 99, 70, 63, 54, 31]}, "positions_Å": "Co49 1.23 0.79 11.99; Co52 2.50 -1.50 12.08; Co53 3.64 0.71 12.17; Co56 4.98 -1.45 12.03; Co61 -1.29 0.73 12.03; Co63 1.21 -3.59 12.06; Ru65 1.89 -0.30 14.23; C66 0.80 -0.92 15.99; C67 2.18 -0.82 16.35; C68 2.96 -1.99 16.85; C69 2.77 0.47 16.14; C70 4.21 0.77 16.44; C71 1.94 1.47 15.57; H72 0.37 -1.92 15.98; H73 0.10 -0.13 16.25; H74 2.44 -2.92 16.61; H75 3.96 -2.04 16.42; H76 3.06 -1.93 17.94; H77 4.85 -0.11 16.41; H78 4.26 1.20 17.44; H79 4.60 1.51 15.74; H80 2.43 2.37 15.21; H81 0.91 1.61 15.89; C82 1.69 -2.24 13.69; O83 1.49 -3.31 14.22; C84 3.95 -0.44 13.59; O85 4.83 -1.07 14.17; C86 0.16 0.55 13.56; O87 -0.83 0.99 14.12"}, "reactions": [{"sort": "scission of one of its C–H bonds", "equation": "Ru(dmbd)(CO)₃ → C₉H₉O₃Ru* + H*, by C–H scission", "reacting_bonds": {"where_the_path's_search_began": "at a C bonded to one C, two H and one Ru, with the molecule's H brought to a Co atom bonded to nine Co, and its C to a Co atom bonded to nine Co", "bonds_to_break": ["C66–H72"], "pairs_that_the_search_drew_together": ["H72–Co52", "C66–Co64"]}, "outcome": "Two saddles were found on the path.", "doubts": ["Some of these results are doubtful; see the notes after them."], "values": [{"quantity": "barrier, from the bound molecule to the highest saddle", "eV": {"r²SCAN+rVV10": 0.57, "optB88-vdW": 0.56, "rev-vdW-DF2": 0.51, "RPBE": 0.76}, "agreement": "The slab's 3 methods with dispersion span 0.06 eV, or 11% of r²SCAN+rVV10's value."}, {"quantity": "energy of the highest saddle, from the reactants apart", "eV": {"r²SCAN+rVV10": -2.24, "optB88-vdW": -1.86, "rev-vdW-DF2": -2.03, "RPBE": 0.84}}, {"quantity": "reaction energy with all the products on the surface, from the reactants apart", "eV": {"r²SCAN+rVV10": -2.87, "optB88-vdW": -2.35, "rev-vdW-DF2": -2.51, "RPBE": 0.22}}], "states": [{"state": "the path's start", "is": "a minimum", "energy_eV": -2.62, "lengths_Å": {"C66–H72": 1.1, "H72–Co52": 2.89, "C66–Co64": 2.69}, "bonded_neighbours_Å": {"Co52": "9 Co at 2.37 to 2.48", "Co64": "9 Co at 2.42 to 2.48", "C66": "H73 1.08, H72 1.10, C67 1.42, Ru65 2.31", "H72": "C66 1.10"}, "bader_charges_e": {"Co52": -0.03, "Co64": 0.07, "C66": -0.22, "H72": 0.01, "sum over the atoms from the gas": -0.98}, "moments_muB": {"cell": 114.1, "Co52": 1.82, "Co64": 1.83, "C66": 0.0, "H72": -0.01}, "work_function_eV": 3.86, "dipole_e_Å": 0.6, "other_bonds_since_the_reactants": "Co50–C82, Co56–C86, Co56–O87, Co57–Ru65, Co60–Ru65, Co60–C86, Co61–Ru65 and Co61–C82 formed"}, {"state": "saddle 1", "is": "a saddle", "energy_eV": -2.35, "lengths_Å": {"C66–H72": 1.11, "H72–Co52": 2.74, "C66–Co64": 2.42}, "imaginary_wavenumber_per_cm": 38, "bonded_neighbours_Å": {"Co52": "9 Co at 2.35 to 2.48", "Co64": "9 Co at 2.44 to 2.52, Ru65 2.80", "C66": "H73 1.09, H72 1.11, C67 1.45, Ru65 2.46", "H72": "C66 1.11"}, "bader_charges_e": {"Co52": -0.02, "Co64": 0.12, "C66": -0.29, "H72": -0.01, "sum over the atoms from the gas": -1.05}, "moments_muB": {"cell": 114.12, "Co52": 1.84, "Co64": 1.81, "C66": 0.01, "H72": -0.01}, "work_function_eV": 3.82, "dipole_e_Å": 0.62, "other_bonds_since_the_reactants": "Co49–C82, Co56–C86, Co60–Ru65, Co60–C86, Co61–Ru65, Co61–C82 and Co64–Ru65 formed"}, {"state": "intermediate 1", "is": "a minimum", "energy_eV": -2.79, "lengths_Å": {"C66–H72": 1.13, "H72–Co52": 3.2, "C66–Co64": 2.13}, "bonded_neighbours_Å": {"Co52": "9 Co at 2.35 to 2.51", "Co64": "C66 2.13, 9 Co at 2.46 to 2.62", "C66": "H73 1.10, H72 1.13, C67 1.45, Co64 2.13, Co63 2.15, Co59 2.34", "H72": "C66 1.13"}, "bader_charges_e": {"Co52": 0.03, "Co64": 0.15, "C66": -0.34, "H72": 0.01, "sum over the atoms from the gas": -1.34}, "moments_muB": {"cell": 114.28, "Co52": 1.84, "Co64": 1.67, "C66": 0.0, "H72": -0.01}, "work_function_eV": 4.27, "dipole_e_Å": 0.41, "other_bonds_since_the_reactants": "Co50–C82, Co50–O83, Co56–C86, Co56–O87, Co57–Ru65, Co57–C86, Co59–C66, Co60–Ru65 and 4 more formed, and Ru65–C66 and Ru65–C67 parted"}, {"state": "saddle 2", "is": "a saddle", "energy_eV": -2.24, "lengths_Å": {"C66–H72": 1.67, "H72–Co52": 3.34, "C66–Co64": 2.05}, "imaginary_wavenumber_per_cm": 893, "bonded_neighbours_Å": {"Co52": "9 Co at 2.36 to 2.49", "Co64": "C66 2.05, 9 Co at 2.46 to 2.55, Ru65 2.96", "C66": "H73 1.13, C67 1.43, Co63 1.92, Co64 2.05, Co59 2.19", "H72": "Co63 1.53"}, "bader_charges_e": {"Co52": 0.05, "Co64": 0.14, "C66": -0.42, "H72": -0.09, "sum over the atoms from the gas": -1.48}, "moments_muB": {"cell": 113.93, "Co52": 1.85, "Co64": 1.65, "C66": -0.03, "H72": -0.02}, "work_function_eV": 4.31, "dipole_e_Å": 0.39, "other_bonds_since_the_reactants": "Co50–C82, Co50–O83, Co56–C86, Co56–O87, Co57–Ru65, Co57–C86, Co59–C66, Co60–Ru65 and 6 more formed, and Ru65–C66 and Ru65–C67 parted"}, {"state": "the path's end", "is": "a minimum", "energy_eV": -2.87, "lengths_Å": {"C66–H72": 2.73, "H72–Co52": 3.98, "C66–Co64": 2.06}, "bonded_neighbours_Å": {"Co52": "9 Co at 2.36 to 2.49", "Co64": "C66 2.06, 9 Co at 2.40 to 2.53, Ru65 2.79", "C66": "H73 1.13, C67 1.45, Co64 2.06, Co63 2.10, Co59 2.17, Ru65 2.45", "H72": "Co62 1.71, Co63 1.77, Co58 1.77"}, "bader_charges_e": {"Co52": 0.02, "Co64": 0.18, "C66": -0.57, "H72": -0.36, "sum over the atoms from the gas": -1.7}, "moments_muB": {"cell": 114.5, "Co52": 1.85, "Co64": 1.76, "C66": 0.02, "H72": 0.0}, "work_function_eV": 4.06, "dipole_e_Å": 0.51, "other_bonds_since_the_reactants": "Co49–C82, Co56–C86, Co56–O87, Co58–H72, Co59–C66, Co60–Ru65, Co60–C86, Co61–Ru65 and 5 more formed"}], "positions_Å": {"saddle 2": "Co50 -4.90 11.42 12.07; Co52 -2.49 7.12 11.94; Co56 -0.05 7.09 12.03; Co57 -8.57 9.22 12.13; Co59 -6.17 4.96 12.02; Co60 -7.43 7.07 12.00; Co61 -6.14 9.30 12.01; Co63 -3.66 4.96 12.10; Co64 -4.97 7.11 12.17; Ru65 -6.74 8.28 14.23; C66 -4.75 5.61 13.55; C67 -4.50 6.63 14.53; C68 -3.09 7.11 14.76; C69 -5.48 7.00 15.54; C70 -4.99 7.65 16.81; C71 -6.82 6.52 15.49; H72 -3.59 4.40 13.52; H73 -5.62 4.97 13.86; H74 -2.40 6.72 14.00; H75 -3.01 8.19 14.80; H76 -2.72 6.71 15.71; H77 -4.36 8.52 16.62; H78 -4.40 6.93 17.39; H79 -5.83 7.97 17.42; H80 -7.42 6.63 16.38; H81 -7.10 5.67 14.88; C82 -5.61 9.93 13.71; O83 -5.01 10.85 14.21; C84 -7.40 9.32 15.62; O85 -7.85 10.00 16.43; C86 -8.55 7.68 13.60; O87 -9.58 7.27 14.11", "the path's end": "Co49 -3.65 9.26 12.04; Co52 -2.46 7.11 11.94; Co56 -0.05 7.10 12.05; Co58 -4.91 2.82 12.00; Co59 -6.17 4.98 12.02; Co60 -7.45 7.08 12.03; Co61 -6.14 9.26 12.13; Co62 -2.45 2.85 12.01; Co63 -3.69 5.00 12.15; Co64 -4.92 7.11 12.03; Ru65 -6.39 7.66 14.34; C66 -4.96 5.81 13.62; C67 -4.50 6.40 14.86; C68 -3.08 6.84 15.04; C69 -5.41 6.54 15.95; C70 -4.97 7.14 17.25; C71 -6.76 6.09 15.77; H72 -3.65 3.48 13.06; H73 -5.75 5.05 13.86; H74 -2.48 6.67 14.14; H75 -3.00 7.90 15.32; H76 -2.62 6.25 15.84; H77 -4.30 7.99 17.11; H78 -4.43 6.39 17.84; H79 -5.83 7.47 17.83; H80 -7.46 6.31 16.58; H81 -6.98 5.17 15.24; C82 -5.06 9.15 13.66; O83 -4.11 9.68 14.19; C84 -7.09 8.98 15.44; O85 -7.51 9.80 16.12; C86 -8.30 7.23 13.67; O87 -9.38 7.12 14.20"}, "notes_on_the_results": {"doubts": ["In saddle 2 the molecule comes within 2.7 Å of its periodic image, so the values are those of a crowded layer."]}}, {"sort": "scission of its Ru–CO bond", "equation": "Ru(dmbd)(CO)₃ → Ru(dmbd)(CO)₂* + CO*", "reacting_bonds": {"where_the_path's_search_began": "over one Co atom", "bonds_to_break": ["Ru65–C86"], "pairs_that_the_search_drew_together": ["Ru65–Co49", "C86–Co49"]}, "outcome": "One saddle was found on the path. The product has a lower form, which a learned potential found and DFT relaxed, and the way to it wasn't calculated. The reaction energy is that form's.", "values": [{"quantity": "barrier, from the bound molecule to the highest saddle", "eV": {"r²SCAN+rVV10": 0.09, "optB88-vdW": 0.01, "rev-vdW-DF2": 0.09, "RPBE": -0.05}, "agreement": "The slab's 3 methods with dispersion span 0.08 eV, about a value near zero. RPBE, without dispersion, has the opposite sign to r²SCAN+rVV10."}, {"quantity": "energy of the highest saddle, from the reactants apart", "eV": {"r²SCAN+rVV10": -2.72, "optB88-vdW": -2.41, "rev-vdW-DF2": -2.46, "RPBE": 0.02}}, {"quantity": "reaction energy with all the products on the surface, from the reactants apart", "eV": {"r²SCAN+rVV10": -3.27, "optB88-vdW": -3.08, "rev-vdW-DF2": -3.15, "RPBE": -0.67}}], "notes": ["In the potential, 1 of the 14 paths that were found reached the product with no saddle."], "states": [{"state": "the saddle", "is": "a saddle", "energy_eV": -2.72, "lengths_Å": {"Ru65–C86": 2.33, "Ru65–Co49": 2.61, "C86–Co49": 1.8}, "imaginary_wavenumber_per_cm": 43, "bonded_neighbours_Å": {"Co49": "C86 1.80, 9 Co at 2.45 to 2.54, Ru65 2.61", "Ru65": "C84 2.01, C82 2.04, C66 2.18, C67 2.19, C71 2.23, C69 2.23, C86 2.33, Co52 2.61, Co49 2.61, Co53 2.63", "C86": "O87 1.19, Co49 1.80, Co61 2.28, Ru65 2.33"}, "bader_charges_e": {"Co49": 0.04, "Ru65": 0.64, "C86": 0.64, "sum over the atoms from the gas": -1.11}, "moments_muB": {"cell": 114.06, "Co49": 1.29, "Ru65": -0.03, "C86": -0.05}, "work_function_eV": 4.07, "dipole_e_Å": 0.5, "other_bonds_since_the_reactants": "Co52–Ru65, Co52–C82, Co53–Ru65, Co53–C84, Co56–C84 and Co61–C86 formed"}, {"state": "the settled product", "bonded_neighbours_Å": {"Co49": "9 Co at 2.33 to 2.61, Ru65 2.45", "Ru65": "C84 1.97, C82 2.00, C66 2.18, C67 2.20, C69 2.23, C71 2.31, Co49 2.45, Co52 2.49, Co53 2.85, Co64 2.89", "C86": "O87 1.15, Co62 1.74"}, "bader_charges_e": {"Co49": -0.03, "Ru65": 0.55, "C86": 0.89}, "moments_muB": {"cell": 113.64, "Co49": 1.82, "Ru65": 0.14, "C86": -0.07}, "work_function_eV": 4.23, "dipole_e_Å": 0.43}]}, {"sort": "scission of its Ru–dmbd bond", "equation": "Ru(dmbd)(CO)₃ → Ru(CO)₃* + dmbd*", "reacting_bonds": {"where_the_product's_search_began": "with only the ligand brought to a Co atom bonded to nine Co", "bonds_to_break": ["Ru65–C66", "Ru65–C67", "Ru65–C69", "Ru65–C71"], "pairs_that_the_search_drew_together": ["C67–Co49"]}, "outcome": "No path for this step was found, so the barrier is unknown. The search ended thus: “The path has a hump, at which no saddle was found.” The product is the lowest that a separate search with the potential found, relaxed by DFT.", "doubts": ["Some of these results are doubtful; see the notes after them."], "values": [{"quantity": "reaction energy with all the products on the surface, from the reactants apart", "eV": {"r²SCAN+rVV10": -3.05, "optB88-vdW": -2.57, "rev-vdW-DF2": -2.63, "RPBE": 0.2}}], "states": [{"state": "the surface after the step", "is": "a minimum", "energy_eV": -3.05, "lengths_Å": {"Ru65–C66": 4.52, "Ru65–C67": 5.31, "Ru65–C69": 5.19, "Ru65–C71": 4.21, "C67–Co49": 2.07}, "bonded_neighbours_Å": {"Co49": "C67 2.07, C66 2.15, 9 Co at 2.41 to 2.63", "Ru65": "C84 1.88, C82 1.88, C86 1.95, Co60 2.36, Co55 2.64, Co56 2.79", "C66": "H72 1.10, H73 1.11, C67 1.46, Co49 2.15, Co61 2.23, Co50 2.28", "C67": "C69 1.43, C66 1.46, C68 1.51, Co49 2.07", "C69": "C67 1.43, C71 1.45, C70 1.51", "C71": "H80 1.09, H81 1.12, C69 1.45, Co52 2.16, Co64 2.21"}, "bader_charges_e": {"Co49": 0.17, "Ru65": 0.46, "C66": -0.35, "C67": -0.11, "C69": -0.09, "C71": -0.3, "sum over the atoms from the gas": -1.31}, "moments_muB": {"cell": 114.64, "Co49": 1.58, "Ru65": 0.05, "C66": 0.0, "C67": -0.02, "C69": 0.01, "C71": -0.01}, "work_function_eV": 4.66, "cell's_moment_by_method_muB": {"r²SCAN+rVV10": 114.6, "rev-vdW-DF2": 104.6, "optB88-vdW": 104.2, "RPBE": 105.9}, "dipole_e_Å": 0.23, "other_bonds_since_the_reactants": "Co49–C66, Co50–C66, Co51–C86, Co51–O87, Co52–C71, Co55–Ru65, Co55–C86, Co56–Ru65 and 4 more formed"}], "notes_on_the_results": {"doubts": ["In the surface after the step the molecule comes within 2.3 Å of its periodic image, so the values are those of a crowded layer."]}}], "rates": {"about": "Rates are by transition-state theory, from each named method's energies on r²SCAN+rVV10's structures, with a value for each temperature. The spread is the range of the methods' logarithms. rev-vdW-DF2 and optB88-vdW are close kin, so their agreement shows little. Gases are ideal, with their translation, rigid rotation, symmetry number and spin. Calculated vibrations are r²SCAN+rVV10's harmonic ones, of the whole molecule and of the surface's light atoms that it engages. A small imaginary one counts as real, and any under 50 cm⁻¹ is raised to that. Estimated vibrations come from a rule of ours, which turns a gas's rigid motions into soft vibrations and is fitted to calculated ones, so their prefactors are only typical ones. On 919 calculated states, most of them outside that fit, it misses the free energy's thermal part by 12% on average (about 13-fold in a rate at 280 °C), and by far more with bulky ligands, so it's shifted to match a like calculated state where there is one. Every site is taken to cover 0.2 nm², to match the calculated one, to ignore its neighbours and to trap each molecule that strikes it while it's empty. Desorption follows from that by detailed balance. “At once” marks a constant over kT/h, about 10¹³ s⁻¹, where this theory fails and no spread is given. A reaction's rate is how fast an unreacted site is converted for good, if that were its only reaction. A product can fall back until its by-product leaves, or until a further step uses it up, which is assumed to take a second. Only the time that a site spends unreacted is counted, so a rate can exceed that step's. An H atom that splits off an arriving molecule on a metal is assumed not to return. The rate includes the wait for a molecule, so it can't exceed the collisions, and methods that all reach that limit may still differ on the barrier. Tunnelling, other conformers and a weakly bound molecule's free gliding are left out, so the spread isn't the whole error. These are single steps on an ideal face, and not rates of growth.", "celsius": [150, 250, 350, 450], "gas_pressure_Pa": 10, "log10_collisions_with_a_site_per_second": [4.2, 4.1, 4.1, 4.1], "the_whole_molecule": {"vibrations": "calculated", "entropy_of_adsorption_J_per_mol_K_at_250_C_and_1_bar": -232, "desorption": {"log10_prefactor_per_second_at_250_C": 20.1, "arrhenius_activation_energy_eV_at_250_C": {"r²SCAN+rVV10": 2.79, "rev-vdW-DF2": 2.53, "optB88-vdW": 2.4}, "log10_rate_constant_per_second": {"r²SCAN+rVV10": [-13.2, -6.9, -2.6, 0.5], "rev-vdW-DF2": [-10.1, -4.3, -0.4, 2.4], "optB88-vdW": [-8.5, -3.0, 0.6, 3.3], "spread": [4.7, 3.9, 3.2, 2.8]}}, "log10_share_of_sites_taken_if_it_did_not_react": {"r²SCAN+rVV10": [0.0, 0.0, 0.0, 0.0], "rev-vdW-DF2": [0.0, 0.0, 0.0, 0.0], "optB88-vdW": [0.0, 0.0, 0.0, -0.1], "spread": [0.0, 0.0, 0.0, 0.1]}}, "reactions": [{"equation": "Ru(dmbd)(CO)₃ → C₉H₉O₃Ru* + H*, by C–H scission", "note": "By r²SCAN+rVV10 at 150 °C its H could return within a second, so its rate holds only if that H is carried off.", "vibrations": "calculated and estimated", "over_its_transition_state_from_the_bound_molecule": {"log10_prefactor_per_second_at_250_C": 13.3, "arrhenius_activation_energy_eV_at_250_C": {"r²SCAN+rVV10": 0.53, "rev-vdW-DF2": 0.47, "optB88-vdW": 0.52}, "log10_rate_constant_per_second": {"r²SCAN+rVV10": [7.0, 8.2, 9.0, 9.6], "rev-vdW-DF2": [7.7, 8.8, 9.5, 10.0], "optB88-vdW": [7.1, 8.3, 9.1, 9.7], "spread": [0.7, 0.6, 0.5, 0.4]}}, "log10_reverse_rate_constant_per_second": {"r²SCAN+rVV10": [4.7, 6.2, 7.2, 7.9], "rev-vdW-DF2": [6.6, 7.7, 8.4, 9.0], "optB88-vdW": [6.4, 7.6, 8.3, 8.9], "spread": [1.9, 1.5, 1.2, 1.1]}, "log10_chance_that_a_colliding_molecule_reacts_before_it_leaves": {"r²SCAN+rVV10": [0.0, 0.0, 0.0, 0.0], "rev-vdW-DF2": [0.0, 0.0, 0.0, 0.0], "optB88-vdW": [0.0, 0.0, 0.0, 0.0], "spread": [0.0, 0.0, 0.0, 0.0]}, "log10_rate_per_site_per_second_if_it_were_the_only_reaction": {"r²SCAN+rVV10": [4.2, 4.1, 4.1, 4.1], "rev-vdW-DF2": [4.2, 4.1, 4.1, 4.1], "optB88-vdW": [4.2, 4.1, 4.1, 4.1], "spread": [0.0, 0.0, 0.0, 0.0]}}, {"equation": "Ru(dmbd)(CO)₃ → Ru(dmbd)(CO)₂* + CO*", "vibrations": "calculated", "over_its_transition_state_from_the_bound_molecule": {"log10_prefactor_per_second_at_250_C": 13.3, "log10_rate_constant_per_second": {"r²SCAN+rVV10": [12.1, 12.3, 12.5, 12.6], "rev-vdW-DF2": [12.1, 12.4, 12.5, 12.6], "optB88-vdW": ["at once", "at once", "at once", "at once"]}}, "log10_rate_per_site_per_second_if_it_were_the_only_reaction": {"r²SCAN+rVV10": [4.2, 4.1, 4.0, 3.9], "rev-vdW-DF2": [4.2, 4.1, 4.1, 4.0], "optB88-vdW": [4.2, 4.1, 4.1, 4.1], "spread": [0.0, 0.0, 0.1, 0.2]}}, {"equation": "Ru(dmbd)(CO)₃ → Ru(CO)₃* + dmbd*", "note": "No path was found, so it has no rate."}]}, "run_times": ["placing of the adsorbate's starts, by geometry alone: 5 s on 4 vCPUs (Intel Xeon).", "relaxations with a learned potential, and not DFT, 2 runs (87 atoms): 2 to 35 s each on one shared H100.", "anneals by molecular dynamics, and relaxations with a learned potential, and not DFT, 4 runs (87 atoms): 24 to 92 s each on one shared H100.", "search for poses with the learned potential PET-MAD-S 1.6.0 and D3 (87 atoms): 1,111 s on 16 vCPUs (Intel Xeon).", "search for poses with the learned potential PET-OMat-S 1.0.0 and D3 (87 atoms): 702 s on 16 vCPUs (AMD EPYC).", "r²SCAN+rVV10 relaxation in our DFT code, with the learned potential PET-OMat choosing the steps (64 atoms): 380 s on 16 vCPUs (AMD EPYC).", "r²SCAN+rVV10 single point in our DFT code, with a search for lower electronic states, 13 runs (64 to 87 atoms): 351 to 1,301 s each on 16 vCPUs (AMD EPYC, Intel Xeon).", "r²SCAN+rVV10 relaxation of a molecule in our DFT code, with the learned potential PET-MAD choosing the steps (23 atoms): 43 s on 16 vCPUs (AMD EPYC).", "r²SCAN+rVV10 single point of a molecule in our DFT code, with a search for lower electronic states (23 atoms): 45 s on 16 vCPUs (AMD EPYC).", "r²SCAN+rVV10 relaxation in our DFT code, with the learned potential PET-MAD choosing the steps, 10 runs (87 atoms): 646 to 1,785 s each on 16 vCPUs (AMD EPYC, Intel Xeon).", "search for the step's paths with the learned potential PET-MAD and D3(BJ), 3 runs (87 atoms): 2,142 to 3,352 s each on 32 vCPUs (AMD EPYC, Intel Xeon).", "r²SCAN+rVV10 search for saddles and their ends in our DFT code, with the learned potential PET-MAD choosing the steps, 3 runs (87 atoms): 12,575 to 31,790 s each on 32 vCPUs (AMD EPYC, Intel Xeon).", "search for the lowest product with the learned potential PET-MAD and D3(BJ) (87 atoms): 720 s on 16 vCPUs (AMD EPYC).", "rev-vdW-DF2 single point of a molecule in our DFT code, with a search for lower electronic states (23 atoms): 19 s on 16 vCPUs (AMD EPYC).", "optB88-vdW single point of a molecule in our DFT code, with a search for lower electronic states (23 atoms): 19 s on 16 vCPUs (AMD EPYC).", "RPBE single point of a molecule in our DFT code, with a search for lower electronic states (23 atoms): 17 s on 16 vCPUs (AMD EPYC).", "rev-vdW-DF2 single point in our DFT code, with a search for lower electronic states, 3 runs (64 to 87 atoms): 185 to 1,819 s each on 16 vCPUs (AMD EPYC, Intel Xeon).", "optB88-vdW single point in our DFT code, with a search for lower electronic states, 3 runs (64 to 87 atoms): 155 to 847 s each on 16 vCPUs (AMD EPYC, Intel Xeon).", "RPBE single point in our DFT code, with a search for lower electronic states, 3 runs (64 to 87 atoms): 143 to 441 s each on 16 vCPUs (AMD EPYC, Intel Xeon).", "r²SCAN+rVV10 search for saddles and their ends in our DFT code, with the learned potential PET-MAD choosing the steps, 2 runs (87 atoms): 9,712 to 16,772 s each on 16 vCPUs (AMD EPYC, Intel Xeon).", "rev-vdW-DF2 single points on 5 structures in our DFT code, with a search for lower electronic states (87 atoms): 2,257 s on 16 vCPUs (Intel Xeon).", "optB88-vdW single points on 5 structures in our DFT code, with a search for lower electronic states (87 atoms): 1,162 s on 16 vCPUs (AMD EPYC).", "RPBE single points on 5 structures in our DFT code, with a search for lower electronic states (87 atoms): 1,049 s on 16 vCPUs (AMD EPYC).", "rev-vdW-DF2 single points on 3 structures in our DFT code, with a search for lower electronic states (87 atoms): 853 s on 16 vCPUs (AMD EPYC).", "optB88-vdW single points on 3 structures in our DFT code, with a search for lower electronic states (87 atoms): 646 s on 16 vCPUs (AMD EPYC).", "RPBE single points on 3 structures in our DFT code, with a search for lower electronic states (87 atoms): 1,520 s on 16 vCPUs (Intel Xeon).", "r²SCAN+rVV10 force constants by finite differences in our DFT code, 16 runs (23 to 87 atoms): 676 to 10,497 s each on 16 vCPUs (AMD EPYC, Intel Xeon)."]}